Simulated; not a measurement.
{"material": "amorphous SiO₂/largely crystalline HfO₂ with an oxide layer of 75% Sr and 25% Pr", "family": "dipole layers between amorphous silica and largely crystalline hafnia", "design": {"dopant": "Sr", "codopant": "Pr", "share": 25}, "added_cations_1e14_per_cm2": {"Pr": 1.81, "Sr": 5.44}, "method": "Learned potentials made this structure. NEP89 quenched the two films, and PET-MAD relaxed them, and then, with every mass set to 25 u, melted the middle of the stack at 5000 K, held it at 3200 K for 4.5 ps, cooled it to 1400 K in 9 ps and then to 100 K, and relaxed it. r²SCAN in our DFT code at 500 eV (PAW, Γ point, dipole correction) then relaxed it for up to 12 steps, towards 0.12 eV/Å. Atoms tagged 0 stayed where the potentials put them, and those tagged 2 moved as one body. The undoped stacks' and crystalline oxides' values were calculated beforehand in our DFT code, with the same PAW files. A threshold shift is the vacuum step of a blank, which is the same stack with a layer of HfO₂, less this stack's. The learned potential is poor for open 4f shells, so it melted La in place of Pr, and only the DFT relaxation tells the two apart. There Pr is trivalent, with its 4f electrons held in the core, so their levels are left out of the gap.", "check_against_measurements": "This method missed its check: for six elements, differences between mean shifts were 0.32 V off, where 0.25 was allowed and predicting no change gives 0.44. That supports a large change's direction, and not its size. The other quantities are unchecked. No measured shift was compared for Pr. Measured with Sr alone, in other stacks: the most negative of five caps of unknown dose (Kirsch et al., Applied Physics Letters, 2008), whose shifts were 0.25 to 0.6 V in size (Sivasubramani et al., VLSI Symposium 2007).", "limits": "There is no silicon channel, gate metal or fixed charge, and the layer was put at the interface by hand. The potentials have no explicit long-range electrostatics. PET-MAD's energies favour large dipoles more than r²SCAN's do, so it probably exaggerates differences between layers. The slab's free faces can set its gap. The melt's height is fixed by an assumed volume for each oxide, which the added thickness mostly repeats.", "note": "This is one small glass. Its step scatters from glass to glass by 0.6 to 1.2 V, depending on the layer, so only the mean of many is a prediction. A state's shares are as our DFT code divides it among the atoms, and another division would give other shares.", "caution": "Some of these results are doubtful; see the notes after them.", "zero_of_the_shifts": "The blank only adds HfO₂ to HfO₂, which should shift nothing, yet its vacuum step lies 0.26 ± 0.05 V from that of the stack with no layer, for an unknown cause. So the zero of these shifts is unsure by about that much, and those from the blank were mostly more negative than the measured ones.", "threshold_shift_of_all_cells_V": {"mean": -0.888, "standard_error": 0.077, "cells": 127, "mean_from_the_stack_with_no_layer": -0.621}, "r2SCAN": {"vacuum_step_hafnia_less_silica_eV": -1.683, "slab_gap_eV": 2.264, "highest_filled_state_shares": {"O": 0.94, "Si": 0.06, "Hf": 0.0, "Sr": 0.0, "Pr": 0.0}, "lowest_empty_state_shares": {"O": 0.4, "Si": 0.0, "Hf": 0.6, "Sr": 0.0, "Pr": 0.0}, "threshold_shift_V": 0.767, "largest_force_left_eV_per_angstrom": 0.136, "dopants": {"Pr": {"effective_coordination_number": 5.17, "oxygen_bond_angstrom": 2.401, "share_of_its_oxygens_on_Si": 0.7, "share_of_its_oxygens_on_Hf": 0.4}, "Sr": {"effective_coordination_number": 5.79, "oxygen_bond_angstrom": 2.543, "share_of_its_oxygens_on_Si": 0.67, "share_of_its_oxygens_on_Hf": 0.53}}, "Si_O_Si_bridges": 38, "oxygens_on_one_Si": 20, "O_O_bonds": 0}, "structure_from_the_learned_potentials": {"cell_angstrom": [10.5, 10.5, 30.0], "elements": "O O O O O O O O O O Si O O Si O Si O Si Si Si O O Si O Si Si O O O O O O O O O Si Si Si Si O O O O Si Si Si Si O O O O O O Si O Si Si Si O Si Si O O O Si O O O O O O O O O Hf O O Hf O O O O Hf Hf O Hf Hf O O O O O O O Hf Hf Hf O O O Hf O O O O Hf O O O O O Hf Hf O O O O Hf O O O Hf Hf O O Hf Hf O O O Hf O Hf O O Hf Hf O Hf O Hf O O O Sr Pr Sr O Pr O Sr O O O O O O Sr Sr O Sr", "tags": "11111101011001100110110011000111111010000000110010101101010001010100000021221212222211112112111112211221111222121222221121212211222221111121221111111111111111111", "positions_angstrom": [[7.457, 6.729, 14.545], [2.875, 7.837, 13.486], [5.59, 0.566, 11.213], [1.018, 0.609, 10.7], [10.234, 8.017, 12.7], [5.36, 8.07, 13.63], [4.453, 9.65, 7.214], [0.982, 4.943, 13.759], [8.537, 1.467, 6.765], [8.449, 7.106, 11.037], [4.202, 7.013, 12.988], [7.376, 3.233, 5.452], [0.946, 4.693, 7.454], [4.11, 4.454, 17.539], [3.259, 1.861, 11.199], [6.876, 3.673, 9.376], [5.668, 2.308, 6.977], [4.536, 1.502, 12.141], [1.746, 2.088, 10.747], [7.638, 4.477, 6.493], [7.585, 4.656, 10.492], [7.05, 2.108, 9.868], [7.037, 1.801, 6.238], [3.736, 7.984, 9.273], [0.224, 4.124, 12.616], [10.31, 10.267, 9.994], [4.227, 7.091, 6.866], [0.634, 2.072, 7.046], [2.06, 8.692, 7.347], [7.477, 3.347, 14.616], [4.351, 5.579, 13.671], [4.589, 6.764, 11.408], [9.76, 3.506, 15.909], [7.763, 8.947, 12.974], [9.174, 9.846, 11.095], [10.15, 5.696, 7.478], [8.913, 8.408, 11.925], [1.544, 3.213, 7.783], [5.978, 0.838, 9.625], [6.539, 0.26, 5.861], [0.088, 8.867, 9.18], [5.784, 6.479, 8.843], [7.687, 3.846, 7.991], [4.573, 2.698, 8.103], [1.273, 0.855, 17.018], [5.146, 7.539, 10.031], [0.469, 8.68, 7.598], [9.09, 5.178, 6.353], [6.151, 8.661, 10.41], [5.279, 3.87, 9.018], [4.047, 0.762, 13.493], [10.352, 9.984, 6.822], [1.208, 3.047, 11.926], [8.965, 2.783, 14.683], [9.738, 0.863, 8.952], [6.923, 8.169, 14.176], [5.798, 6.813, 7.236], [8.926, 5.675, 10.458], [4.536, 1.378, 9.059], [9.944, 0.983, 7.352], [3.575, 8.362, 7.684], [1.894, 10.254, 16.054], [6.461, 5.6, 6.406], [2.734, 4.919, 16.765], [6.073, 9.755, 7.077], [5.389, 2.791, 12.579], [9.519, 5.755, 8.971], [6.605, 8.215, 6.925], [3.15, 3.108, 7.443], [6.627, 10.364, 8.493], [1.504, 2.949, 9.371], [10.481, 7.232, 7.081], [4.612, 1.286, 22.73], [4.011, 3.3, 18.701], [1.11, 8.007, 24.12], [1.108, 9.261, 22.537], [1.48, 0.489, 18.719], [6.359, 5.423, 23.02], [8.051, 6.436, 17.99], [1.112, 6.536, 22.732], [6.358, 4.048, 24.49], [8.106, 9.263, 22.537], [9.86, 5.424, 23.02], [4.612, 2.756, 24.122], [4.857, 9.547, 18.574], [0.831, 4.281, 20.398], [8.354, 0.004, 16.298], [9.795, 5.412, 20.932], [8.109, 6.539, 22.73], [8.042, 4.175, 19.323], [3.044, 10.341, 20.883], [1.113, 4.01, 22.54], [6.304, 5.406, 20.926], [6.284, 10.348, 20.898], [1.486, 9.374, 20.184], [10.124, 1.372, 19.289], [0.825, 4.225, 17.043], [2.862, 1.608, 24.547], [2.859, 4.049, 24.498], [0.183, 6.2, 16.609], [7.872, 2.889, 20.744], [9.855, 1.61, 24.547], [2.862, 6.86, 24.548], [2.794, 4.861, 20.922], [9.634, 8.696, 15.99], [8.018, 6.19, 19.995], [8.142, 1.165, 19.625], [6.359, 9.3, 24.495], [8.11, 1.291, 22.721], [4.61, 6.538, 22.728], [1.005, 8.301, 18.459], [9.857, 0.173, 23.021], [2.557, 6.947, 18.202], [6.358, 6.857, 24.547], [9.86, 6.859, 24.546], [4.616, 9.262, 22.535], [4.607, 4.011, 22.539], [2.859, 0.174, 23.02], [3.478, 7.738, 16.672], [10.106, 10.287, 20.661], [1.109, 1.286, 22.737], [4.778, 8.965, 20.402], [4.611, 8.007, 24.119], [6.599, 7.89, 20.066], [2.86, 9.3, 24.489], [8.11, 2.757, 24.116], [4.674, 4.312, 20.395], [1.237, 5.464, 18.803], [8.11, 4.015, 22.534], [6.364, 1.606, 24.544], [8.109, 8.008, 24.121], [9.858, 4.051, 24.491], [6.362, 0.171, 23.019], [5.895, 2.719, 20.571], [9.989, 2.633, 20.873], [9.673, 7.707, 17.675], [8.04, 9.467, 20.157], [4.444, 5.737, 18.576], [1.11, 2.759, 24.124], [3.006, 7.865, 20.002], [2.861, 5.421, 23.024], [9.855, 9.301, 24.492], [9.248, 7.815, 19.927], [6.778, 9.274, 15.407], [3.506, 3.553, 14.455], [0.719, 7.264, 14.509], [6.588, 4.888, 13.035], [8.936, 1.142, 14.657], [3.776, 9.508, 15.006], [5.156, 4.08, 16.42], [7.669, 1.067, 12.503], [1.779, 2.349, 16.563], [8.191, 9.353, 18.121], [10.007, 5.042, 11.473], [7.203, 1.393, 16.942], [0.421, 3.162, 18.691], [9.535, 3.155, 13.18], [5.551, 1.291, 18.628], [7.489, 4.088, 16.905], [10.102, 0.877, 17.212], [5.998, 7.754, 17.399]]}, "structure_after_r2SCAN": {"cell_angstrom": [10.5, 10.5, 30.0], "elements": "O O O O O O O O O O Si O O Si O Si O Si Si Si O O Si O Si Si O O O O O O O O O Si Si Si Si O O O O Si Si Si Si O O O O O O Si O Si Si Si O Si Si O O O Si O O O O O O O O O Hf O O Hf O O O O Hf Hf O Hf Hf O O O O O O O Hf Hf Hf O O O Hf O O O O Hf O O O O O Hf Hf O O O O Hf O O O Hf Hf O O Hf Hf O O O Hf O Hf O O Hf Hf O Hf O Hf O O O Sr Pr Sr O Pr O Sr O O O O O O Sr Sr O Sr", "tags": "11111101011001100110110011000111111010000000110010101101010001010100000021221212222211112112111112211221111222121222221121212211222221111121221111111111111111111", "positions_angstrom": [[7.148, 6.515, 14.546], [2.842, 7.874, 13.248], [5.587, 0.533, 11.194], [0.812, 0.678, 10.811], [10.305, 7.94, 12.645], [5.292, 7.98, 13.405], [4.453, 9.65, 7.214], [0.923, 4.878, 13.751], [8.537, 1.467, 6.765], [8.459, 7.007, 11.057], [4.11, 6.948, 12.805], [7.376, 3.233, 5.452], [0.946, 4.693, 7.454], [4.095, 4.131, 17.174], [3.154, 1.475, 11.107], [6.876, 3.673, 9.376], [5.668, 2.308, 6.977], [4.445, 1.391, 12.07], [1.726, 2.044, 10.728], [7.638, 4.477, 6.493], [7.573, 4.63, 10.495], [7.044, 2.104, 9.871], [7.037, 1.801, 6.238], [3.736, 7.984, 9.273], [0.296, 4.026, 12.56], [10.247, 10.247, 10.005], [4.227, 7.091, 6.866], [0.634, 2.072, 7.046], [2.06, 8.692, 7.347], [7.555, 2.959, 14.148], [4.166, 5.557, 13.565], [4.546, 6.612, 11.274], [9.67, 3.205, 15.71], [7.794, 8.753, 12.989], [9.116, 9.736, 11.073], [10.15, 5.696, 7.478], [8.962, 8.294, 11.92], [1.544, 3.213, 7.783], [5.978, 0.838, 9.625], [6.539, 0.26, 5.861], [0.088, 8.867, 9.18], [5.784, 6.479, 8.843], [7.687, 3.846, 7.991], [4.573, 2.698, 8.103], [1.158, 0.41, 16.764], [5.15, 7.519, 10.013], [0.469, 8.68, 7.598], [9.09, 5.178, 6.353], [6.148, 8.608, 10.468], [5.279, 3.87, 9.018], [4.096, 0.653, 13.46], [10.352, 9.984, 6.822], [1.51, 3.166, 11.894], [9.045, 2.444, 14.417], [9.738, 0.863, 8.952], [6.801, 7.977, 14.046], [5.798, 6.813, 7.236], [8.937, 5.598, 10.457], [4.536, 1.378, 9.059], [9.944, 0.983, 7.352], [3.575, 8.362, 7.684], [1.739, 9.819, 15.762], [6.461, 5.6, 6.406], [2.649, 4.463, 16.477], [6.073, 9.755, 7.077], [5.037, 2.831, 12.408], [9.519, 5.755, 8.971], [6.605, 8.215, 6.925], [3.15, 3.108, 7.443], [6.627, 10.364, 8.493], [1.504, 2.949, 9.371], [10.481, 7.232, 7.081], [4.48, 0.739, 22.41], [4.132, 2.881, 18.236], [0.978, 7.46, 23.8], [0.976, 8.714, 22.217], [1.376, 0.029, 18.446], [6.227, 4.876, 22.699], [7.958, 5.943, 17.663], [0.98, 5.988, 22.412], [6.226, 3.501, 24.17], [7.974, 8.716, 22.217], [9.728, 4.877, 22.7], [4.48, 2.208, 23.801], [4.746, 8.989, 18.202], [0.695, 3.757, 20.111], [8.26, -0.351, 16.057], [9.651, 4.892, 20.616], [7.977, 5.991, 22.41], [7.888, 3.664, 18.996], [2.944, 9.83, 20.568], [0.981, 3.463, 22.22], [6.177, 4.881, 20.607], [6.124, 9.818, 20.564], [1.369, 8.873, 19.898], [9.999, 0.867, 19.036], [0.767, 3.763, 16.826], [2.73, 1.061, 24.227], [2.727, 3.502, 24.178], [0.353, 5.948, 16.481], [7.727, 2.388, 20.427], [9.723, 1.062, 24.227], [2.73, 6.312, 24.228], [2.688, 4.287, 20.606], [9.489, 8.316, 15.719], [7.882, 5.689, 19.659], [8.007, 0.666, 19.342], [6.227, 8.752, 24.175], [7.978, 0.744, 22.401], [4.478, 5.991, 22.408], [0.812, 7.907, 18.185], [9.725, -0.374, 22.7], [2.282, 6.501, 17.772], [6.226, 6.31, 24.226], [9.728, 6.312, 24.226], [4.484, 8.715, 22.215], [4.475, 3.464, 22.219], [2.727, -0.374, 22.7], [3.155, 7.328, 16.242], [9.963, 9.769, 20.387], [0.977, 0.739, 22.417], [4.635, 8.419, 20.032], [4.479, 7.46, 23.799], [6.473, 7.36, 19.739], [2.728, 8.753, 24.168], [7.978, 2.21, 23.796], [4.563, 3.809, 20.05], [1.146, 4.929, 18.568], [7.978, 3.468, 22.214], [6.232, 1.059, 24.224], [7.977, 7.461, 23.801], [9.726, 3.504, 24.171], [6.23, -0.376, 22.699], [5.758, 2.199, 20.282], [9.835, 2.122, 20.599], [9.516, 7.294, 17.388], [7.901, 8.959, 19.866], [4.294, 5.377, 18.262], [0.978, 2.212, 23.804], [2.832, 7.389, 19.629], [2.729, 4.874, 22.704], [9.723, 8.753, 24.172], [9.107, 7.309, 19.624], [6.569, 9.056, 15.277], [3.254, 3.496, 14.088], [0.888, 7.223, 14.468], [6.386, 4.727, 12.964], [8.976, 0.808, 14.478], [3.81, 9.353, 14.84], [5.14, 4.018, 15.99], [7.637, 0.835, 12.418], [1.665, 1.908, 16.33], [8.085, 8.939, 17.847], [9.992, 4.875, 11.437], [7.111, 1.062, 16.673], [0.314, 2.643, 18.429], [9.837, 2.788, 13.035], [5.479, 0.741, 18.367], [7.375, 3.555, 16.593], [9.994, 0.449, 16.965], [5.837, 7.118, 16.964]]}, "notes_on_the_results": {"known_limit": "Where our DFT code holds a lanthanide's 4f shell in the core, it uses pslibrary's PAW files with an added f projector. That projector was set by agreement with VASP, so a repeat in VASP isn't wholly independent. "}, "run_times": ["melt and quench of 2 cells with the learned potential PET-MAD, 64 runs (161 atoms): 2,069 to 5,123 s each on 4 vCPUs (AMD EPYC, Intel Xeon).", "r²SCAN relaxation in our DFT code, 127 runs (161 atoms): 134 to 1,292 s each on 16 vCPUs (AMD EPYC, Intel Xeon).", "HSE06 single point in our DFT code, 4 runs (161 atoms): 418 to 782 s each on 16 vCPUs (AMD EPYC, Intel Xeon)."]}